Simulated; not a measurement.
{"formula": "ScZnSn2", "space_group": "P4/mmm", "property": "electric field gradients and quadrupole couplings", "method": {"name": "r²SCAN", "program": "dft", "known_error": "In our tests on 74 crystals, 83 quadrupole couplings of various elements lay typically 10% from the measured ones, and within 25% four times in five, though small ones can be far off."}, "notes": ["The gradients are for atoms at rest. Vzz is the tensor's principal value of largest size. A coupling is the size of eQVzz/h, for the isotope's tabulated quadrupole moment Q (Stone, IAEA, INDC(NDS)-0833, 2021).", "Spin–orbit coupling is left out, which can move the gradients at and beside Sn. In our tests it moved some heavy elements' by next to nothing, and Bi's in Bi₂Se₃ by over half.", "The remaining notes are on the crystal's structure and ground state.", "r²SCAN puts grey tin, the reference for Sn, about 0.1 eV per atom too far below white tin, the metal (against the real difference in Mehl et al., arXiv:2010.07168). So a metal's formation energy can be about 0.1 eV too high for each Sn atom, as our fit to measured intermetallics also finds, with a wide scatter. That changes its energy above the hull only where elemental Sn is a competing phase."], "caution": "Some of these results are doubtful; see the notes after them.", "structure": {"cell": {"a": 4.51, "c": 4.168}, "sites": [["Sc", "1a", 0, 0, 0], ["Zn", "1c", 0.5, 0.5, 0], ["Sn", "2e", 0, 0.5, 0.5]], "relaxed_in": "r²SCAN", "starting_structure": "a calculated one from the Alexandria database"}, "values": {"sites": {"Sc": {"Vzz_1e21_V_per_m2": -0.14, "asymmetry": 0.0, "Vzz_axis": "along c", "isotope": "45Sc", "quadrupole_coupling_size_MHz": 0.759, "highest_NQR_line_MHz": 0.163}, "Zn": {"Vzz_1e21_V_per_m2": 2.12, "asymmetry": 0.0, "isotope": "67Zn", "quadrupole_coupling_size_MHz": 6.24, "highest_NQR_line_MHz": 1.87}, "Sn": {"Vzz_1e21_V_per_m2": 17.0, "asymmetry": 0.41}}}, "ground_state": {"method": "r²SCAN", "program": "dft", "energy_above_hull_meV_per_atom": 94, "magnetic_order": "none"}, "notes_on_the_results": {"notes": ["At Sc, a coarser mesh of k-points changes the gradient by 6%.", "At Zn and Sn, a coarser mesh of k-points may change the gradient by up to a quarter, or by 0.04 × 10²¹ V/m² where it is small.", "The remaining notes are on the crystal's structure and ground state.", "Another structure of this formula, one built by analogy in space group P4/nmm, lies 67 meV per atom below the crystal."]}, "run_times": {"this_property": ["r²SCAN single point with electric field gradients (4 atoms, 11,664 k-points): 16 s on 16 vCPUs (AMD EPYC).", "r²SCAN single point with electric field gradients (4 atoms, 4,536 k-points): 27 s on 4 vCPUs (AMD EPYC).", "Together these used 6.1 vCPU-minutes."]}}